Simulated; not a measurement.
{"formula": "Ta6NiSn2", "space_group": "P-62m", "property": "orbital make-up of the electronic states", "method": {"name": "r²SCAN, with Löwdin's projections of the states", "program": "our DFT code", "known_error": "In our tests on 61 crystals, our DFT code and VASP agreed within 0.05 eV on a centre and 1 point on a share nine times in ten, but another choice of orbitals often changes a share by 10 to 60% of itself, and typically moves a centre by 0.1 eV, or by 0.3 for an early metal's d and 0.7 for a metal's p."}, "notes": ["Our DFT code projects the states on free atoms' orbitals, made orthogonal by Löwdin's method, and our own script averages over energy, so counts and shares are approximate.", "A shell's centre is the mean energy of the middle 80% of its filled states, over all its element's atoms, and its marks are the means around their 10% and 90% points. Its count includes its share of the bonds, so a formally empty shell has one too.", "Energies are from the Fermi level, and states are counted down to −12 eV, or −17 for Ta 5d, Sn 5s and Sn 5p. A shell may have gaps between its marks, so its centre is a mean and needn't be a level. Weight in a distant band can pull a mark far out, and the centre too.", "Densities of states are of both spins, and are converged to about 5%, except beside narrow peaks and in dips. Those at the Fermi level are averaged over about 0.1 eV, so beside a steep edge they take in its tail.", "The rest of the states lies in shells that aren't named, such as most elements' outer s, or in no orbital, as between the atoms. Most metals' empty p shells aren't projected on, so their neighbours' counts and shares take in part of that weight.", "These states are calculated without spin–orbit coupling, which would split Sn 5p and Ta 5d."], "values": {"filled_shells": {"Ta 5d": {"electrons_per_atom": 4.1, "centre_eV": -2.35, "lower_mark_eV": -5.1, "upper_mark_eV": -0.6}, "Ni 3d": {"electrons_per_atom": 8.6, "centre_eV": -3.19, "lower_mark_eV": -4.2, "upper_mark_eV": -1.2}, "Sn 5s": {"electrons_per_atom": 1.3, "centre_eV": -8.82, "lower_mark_eV": -10.3, "upper_mark_eV": -4.7}, "Sn 5p": {"electrons_per_atom": 3.0, "centre_eV": -3.82, "lower_mark_eV": -6.4, "upper_mark_eV": -1.7}}, "states_at_the_fermi_level_per_eV_per_atom": 0.51, "mean_states_per_eV_per_atom_in_ranges_from_the_fermi_level": {"−1.5 to 0 eV": 0.8, "−0.3 to 0 eV": 0.51, "0 to 0.3 eV": 0.53, "0 to 1.5 eV": 0.68}, "shares_at_the_fermi_level_percent": {"Ta 5d": 80, "Ni 3d": 12, "Sn 5p": 3, "Sn 5s": 1, "the rest": 5}, "states_at_the_fermi_level_per_eV_per_atom_of_its_element": {"Ta 5d": 0.6, "Ni 3d": 0.54, "Sn 5s": 0.014, "Sn 5p": 0.06}}, "structure": {"cell": {"a": 7.345, "c": 3.475}, "sites": [["Ta", "3f", 0.3818, 0, 0], ["Ta", "3g", 0.7588, 0, 0.5], ["Ni", "1a", 0, 0, 0], ["Sn", "2d", "1/3", "2/3", 0.5]], "relaxed_in": "r²SCAN", "starting_structure": "a calculated one from the Alexandria database"}, "ground_state": {"method": "r²SCAN", "program": "our DFT code", "energy_above_hull_meV_per_atom": 95, "magnetic_order": "none"}, "notes_on_the_results": {"notes": ["Within 1.5 eV of the Fermi level the density of states, per eV and atom and averaged over about 0.1 eV, is highest (1.43) at −1.40 eV. It stays above half of that from −2.28 to −0.93 eV, which reaches beyond those 1.5 eV. Within 1.5 eV of the Fermi level it is lowest (0.35) at +1.40 eV."]}, "run_times": {"this_property": ["Our DFT code, r²SCAN single point with density of states (9 atoms, 360 k-points, 2,299-point k-mesh for the density of states): 38 s on 16 vCPUs (Intel Xeon)."]}}